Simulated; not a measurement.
{"formula": "Rb3CaMn2F9", "space_group": "P-3m1", "property": "magnetic ordering temperature, exchange couplings and magnons", "method": {"name": "r²SCAN+U (U = 1.7 eV on Mn) fit to collinear orders' energies, with a classical Monte Carlo", "program": "The DFT code and UppASD 6.0.2", "known_error": "On oxides and fluorides with a U it was mostly too low, and came within a quarter of the measured ordering temperature for 7 of 9 in our first test but only 1 of 11 in a second, where it gave 0.1 to 2 times the measured one, and it was far too high for a ferromagnetic iodide."}, "notes": ["The couplings are from the energies of collinear orders, with the relaxed crystal held. 13 runs were made, in cells of up to 30 atoms. The k-meshes have 18 to 36 points.", "The magnons are from linear spin-wave theory without anisotropy.", "The Curie–Weiss temperature is much rougher than an ordering temperature, and can have the wrong sign where couplings compete.", "A coupling's neighbours are the number of such pairs that an atom of its first site has, on average.", "With the same couplings, quantum spins S would have mean-field and Curie–Weiss temperatures (S + 1)/S times as large as these classical ones.", "With a U the couplings and magnons may still be too strong. Classical spins order too low, which can hide that in the temperature.", "The remaining notes are on the crystal's structure and ground state.", "In our tests on five chlorides and bromides, the gap in r²SCAN with a U was up to 1.5 eV too narrow. We have tested no fluoride, whose gap may be several eV too narrow.", "r²SCAN+U can choose the wrong magnetic order, or give one to a crystal that really has none."], "values": {"neel_temperature_K": 21, "mean_field_temperature_K": 49, "curie_weiss_temperature_K": -51, "model_keeps_the_order": true, "magnon_bandwidth_meV": 5.1, "fastest_magnon_speed_km_per_s": 1.9, "slowest_magnon_speed_km_per_s": 0.47, "mean_spins_with_what_they_induce_μB": {"Mn": 5.0}, "chief_couplings": [{"pair": "Mn–Mn", "distance_Å": 4.26, "neighbours": 3, "spins": "opposed", "J_meV": -4.29}, {"pair": "Mn–Mn", "distance_Å": 6.09, "neighbours": 6, "spins": "parallel", "J_meV": -0.03}, {"pair": "Mn–Mn", "distance_Å": 6.16, "neighbours": 3, "spins": "opposed", "J_meV": -0.01}, {"pair": "Mn–Mn", "distance_Å": 7.44, "neighbours": 3, "spins": "opposed", "J_meV": 0.0}, {"pair": "Mn–Mn", "distance_Å": 8.66, "neighbours": 3, "spins": "opposed", "J_meV": -0.02}]}, "structure": {"cell": {"a": 6.091, "c": 7.469}, "sites": [["Rb", "1a", 0, 0, 0], ["Rb", "2d", "1/3", "2/3", 0.3289], ["Ca", "1b", 0, 0, 0.5], ["Mn", "2d", "1/3", "2/3", 0.8385], ["F", "3e", 0.5, 0, 0], ["F", "6i", 0.1712, 0.8288, 0.6736]], "relaxed_in": "r²SCAN+U (U = 1.7 eV on Mn)", "starting_structure": "a calculated one from the Alexandria database"}, "ground_state": {"method": "r²SCAN+U", "program": "dft", "energy_above_hull_meV_per_atom": 1, "magnetic_order": "antiferromagnetic"}, "notes_on_the_results": {"notes": ["They are fitted to E = −Σ J e·e over pairs of unit vectors, so a positive J favours parallel spins. There are 6 couplings, out to 8.7 Å, which take in those of longer bonds. Of the couplings, 1 is too small to tell from none, and taken as none. The fit misses the energies by 0.00 meV per spin, where those energies span 13 meV per spin.", "All of one atom's couplings add up to: Mn +12.8 meV. In such a sum each counts as positive where it favours this order. In the model, parallel spins lie 13 meV per spin above this order, with the structure held.", "In the model this order is stable against every small turn, so no spiral, canting or other order lies lower."]}, "run_times": {"this_property": ["r²SCAN+U single point, 2 runs (15 atoms, 36 k-points, spin-polarised): 9 to 23 s each on 4 vCPUs (Intel Xeon).", "r²SCAN+U single point, 11 runs (30 atoms, spin-polarised): from 7 s (36 k-points) to 23 s (18 k-points) on 16 vCPUs, summing to 2.7 min.", "UppASD, classical Heisenberg Monte Carlo temperature scan with the model's ground state and spin waves (2 spins and 18 couplings per cell, supercells of some thousands of spins): 27 s on 16 vCPUs (AMD EPYC).", "Together these used 52 vCPU-minutes."]}}